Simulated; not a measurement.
{"formula": "TaNi4Ag", "space_group": "F-43m", "property": "plasma frequency and Fermi velocity", "method": {"name": "r²SCAN", "program": "The DFT code and BoltzTraP2 26.3.1", "known_error": "In our tests on 28 metals, its plasma frequencies missed the measured ones by 13% in the median and were mostly too high, most of all in the magnets Fe and FeSn, at 1.7 and 2.6 times the measured."}, "notes": ["BoltzTraP2 interpolated the bands from 256 irreducible k-points. The sums over the Fermi surface are at 300 K, without spin–orbit coupling. The plasma frequency is Drude's, unscreened. All electrons are taken to have one mean free path λ, which isn't calculated. Correlations that make electrons heavier are left out."], "structure": {"cell": {"a": 6.668}, "sites": [["Ta", "4a", 0, 0, 0], ["Ni", "16e", 0.6249, 0.6249, 0.6249], ["Ag", "4c", 0.25, 0.25, 0.25]], "relaxed_in": "r²SCAN", "starting_structure": "a calculated one from the Alexandria database"}, "values": {"plasma_frequency_eV": 2.93, "rms_fermi_velocity_1e5_m_per_s": 2.57, "resistivity_times_mean_free_path_1e-16_ohm_m2": 15.7}, "ground_state": {"method": "r²SCAN", "program": "dft", "energy_above_hull_meV_per_atom": 99, "magnetic_order": "none"}, "notes_on_the_results": {"notes": ["On their own k-mesh, these sums have 0.62 states per eV and atom at the Fermi level."]}, "run_times": {"this_property": ["r²SCAN single point with band energies, 5 runs (6 atoms, 9×9×9 k-mesh): from 16 s (bands at 45 k-points) to 42 s (bands at 320 k-points) on 4 vCPUs (Intel Xeon), summing to 2.4 min.", "BoltzTraP2, band interpolation and Boltzmann transport, 3 runs (6 atoms, 4 bands): from 4 s (45 irreducible k-points) to 5 s (104 irreducible k-points) on 4 vCPUs (AMD EPYC), summing to 13 s.", "Together these used 10 vCPU-minutes."]}}